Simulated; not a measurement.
{"formula": "SrZnAl2", "space_group": "Cmcm", "property": "electric field gradients and quadrupole couplings", "method": {"name": "r²SCAN", "program": "dft", "known_error": "In our tests on 74 crystals, 83 quadrupole couplings of various elements lay typically 10% from the measured ones, and within 25% four times in five, though small ones can be far off."}, "notes": ["The gradients are for atoms at rest. Vzz is the tensor's principal value of largest size. A coupling is the size of eQVzz/h, for the isotope's tabulated quadrupole moment Q (Stone, IAEA, INDC(NDS)-0833, 2021)."], "caution": "Some of these results are doubtful; see the notes after them.", "values": {"sites": {"Sr": {"Vzz_1e21_V_per_m2": 4.47, "asymmetry": 0.71, "isotope": "87Sr", "quadrupole_coupling_size_MHz": 33.0, "highest_NQR_line_MHz": 5.27}, "Zn": {"Vzz_1e21_V_per_m2": -2.25, "asymmetry": 0.61, "isotope": "67Zn", "quadrupole_coupling_size_MHz": 6.62, "highest_NQR_line_MHz": 1.87}, "Al": {"Vzz_1e21_V_per_m2": 1.3, "asymmetry": 0.76, "Vzz_axis": "at 54° to its shortest bond (to Zn)", "isotope": "27Al", "quadrupole_coupling_size_MHz": 4.6, "highest_NQR_line_MHz": 1.27}}}, "structure": {"cell": {"a": 4.164, "b": 11.985, "c": 7.293}, "sites": [["Sr", "4c", 0, 0.0491, 0.25], ["Zn", "4c", 0, 0.7702, 0.25], ["Al", "8f", 0, 0.3296, 0.0634]], "relaxed_in": "r²SCAN", "starting_structure": "a calculated one from the Alexandria database"}, "ground_state": {"method": "r²SCAN", "program": "dft", "energy_above_hull_meV_per_atom": 63, "magnetic_order": "none"}, "notes_on_the_results": {"notes": ["By Löwdin's projections, Al's p orbital along the axis of Vzz holds 0.78 electrons, and the two across it 0.87 each on average. These counts move charge from anions to cations, so they compare only between sites with like neighbours, and to about 0.03 electron. In our tests an imbalance of under 0.2 electron followed the gradient poorly.", "At Sr and Zn, a coarser mesh of k-points may change the gradient by up to a quarter, or by 0.04 × 10²¹ V/m² where it is small."]}, "run_times": {"this_property": ["r²SCAN single point with electric field gradients, 2 runs (8 atoms): 8 s (1,120 k-points) and 14 s (2,240 k-points) on 16 vCPUs (AMD EPYC).", "r²SCAN single point (8 atoms, 480 k-points): 20 s on 4 vCPUs (AMD EPYC).", "Together these used 7.2 vCPU-minutes."]}}